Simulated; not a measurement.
{"formula": "Cr2Ni5Ir2", "space_group": "P-1", "property": "Mössbauer parameters", "of": {"nucleus": "193Ir"}, "method": {"name": "r²SCAN", "program": "dft", "known_error": "These runs use the DFT code's usual PAW data, as the ground state did."}, "notes": ["The hyperfine field rests on the calculated magnetic order, leaves out its orbital and dipolar parts, which can be as large, and isn't given as a value. It has hardly been tested at this nucleus, and may be several times off.", "Spin–orbit coupling is left out, which can move the gradients at and beside Ir. In our tests it moved some heavy elements' by next to nothing, and Bi's in Bi₂Se₃ by over half.", "The gradients are those of the magnetic state, whose order, uneven filling of the orbitals or slight distortion can give a site a gradient or an asymmetry that the structure's symmetry forbids.", "The remaining notes are on the crystal's structure and ground state.", "r²SCAN puts the magnetic metals Cr, Fe and Co too low in energy beside many of their compounds, so one that has been made can seem unstable, most of all where that element is among its competing phases.", "r²SCAN can give a metal moments that are too large, or that the real one lacks, and can choose the wrong order."], "values": {"sites": {"Ir": {"isomer_shift_mm_per_s": 1.23, "quadrupole_splitting_mm_per_s": 1.15, "Vzz_1e21_V_per_m2": 7.07, "asymmetry": 0.56, "Vzz_axis": "at 24° to its shortest bond (to Ni)", "contact_hyperfine_field_T": null}}}, "structure": {"cell": {"a": 4.419, "b": 4.447, "c": 5.726, "alpha": 82.79, "beta": 75.22, "gamma": 80.52}, "sites": [["Cr", "2i", 0.4412, 0.887, 0.2265], ["Ni", "1a", 0, 0, 0], ["Ni", "2i", 0.1071, 0.2265, 0.5522], ["Ni", "2i", 0.214, 0.4443, 0.1113], ["Ir", "2i", 0.3282, 0.672, 0.678]], "relaxed_in": "r²SCAN", "starting_structure": "a calculated one from the Alexandria database"}, "ground_state": {"method": "r²SCAN", "program": "dft", "energy_above_hull_meV_per_atom": 93, "magnetic_order": "antiferromagnetic"}, "notes_on_the_results": {"notes": ["The parameters are for atoms at rest. Velocities are for the γ ray of 73 keV. The splitting has the sign of eQVzz, for the ground level's tabulated quadrupole moment Q of +751 mb (Stone, IAEA, INDC(NDS)-0833, 2021).", "At Ir the calculation gives a contact hyperfine field of size 44.5 T.", "By Löwdin's projections in the DFT code, Ir's d orbitals hold 8.00 electrons, and dxy + dx²−y² − (dxz + dyz)/2 − dz² is +0.01, with z along the axis of Vzz. These counts move charge from anions to cations, so they compare only between sites with like neighbours, and to about 0.03 electron. A positive imbalance makes Vzz more positive, but uneven p orbitals, which aren't counted, often outweigh it.", "The isomer shift is against Ir metal, from the density at the nucleus by a straight line that is fitted to the measured shifts of 7 sites. So few sites make the known error itself unsure, and five of them are complex ions, which we calculated in salts of our own choice."]}, "run_times": {"this_property": ["r²SCAN single point with electric field gradients (18 atoms, 980 k-points, spin-polarised): 5.0 min on 60 vCPUs (Intel Xeon).", "r²SCAN single point with electric field gradients on a coarser k-mesh as a check (18 atoms, 480 k-points, spin-polarised): 2.3 min on 16 vCPUs (Intel Xeon).", "r²SCAN single point (18 atoms, 480 k-points, spin-polarised): 2.8 min on 16 vCPUs (AMD EPYC).", "Together these used 6.4 vCPU-hours."]}}